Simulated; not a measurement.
{"formula": "La6In2C", "space_group": "Fm-3m", "property": "magnetic ground state among collinear orders", "method": {"name": "r²SCAN", "program": "dft", "known_error": "On metals with no moment on V to Ni or in an f shell in our tests, it told rightly whether a magnet has a net moment or is an antiferromagnet in 4 of 7, gave moments to 7 of 18 that have no magnetic order, and made weak magnets' moments several times too large. Its competing phases and elements may have used any of our builds. Put on one zero, their energies agreed within 0.13 meV per atom in nine of ten, but about one magnetic run in fifty ended in another state."}, "notes": ["The moments are spins alone, and a site's is that within a sphere whose radius is about 0.4 of its atom's shortest bond."], "caution": "Some of these results are doubtful; see the notes after them.", "structure": {"cell": {"a": 10.331}, "sites": [["La", "24e", 0.2441, 0, 0], ["In", "8c", 0.25, 0.25, 0.25], ["C", "4a", 0, 0, 0]], "relaxed_in": "r²SCAN", "starting_structure": "a calculated one from the Alexandria database"}, "values": {"magnetic_order": "antiferromagnetic", "kind_of_order_is_decided_in_this_method": true, "net_moment_μB_per_formula_unit": 0.0, "site_moments_μB": {"La": [0.04, -0.04]}, "list_of_orders": [{"order": "the ground state's order (spins opposed in half of the La–La pairs at 3.57 Å and none at 3.74 Å)", "energy_meV_per_magnetic_atom": -2.9}, {"order": "parallel spins", "energy_meV_per_magnetic_atom": 0}, {"order": "spins opposed in 2/3 of the La–La pairs at 3.57 Å and none at 3.74 Å", "energy_meV_per_magnetic_atom": 0.3}, {"order": "spins opposed in none of the La–La pairs at 3.57 Å and half at 3.74 Å", "energy_meV_per_magnetic_atom": 23}]}, "ground_state": {"method": "r²SCAN", "program": "dft", "energy_above_hull_meV_per_atom": 2}, "notes_on_the_results": {"notes": ["By their coarse meshes of k-points, the list's energies can be several meV off.", "Spins are opposed in half of the La–La pairs at 3.57 Å and in none at 3.74 Å. Each spin is spread over several atoms or lies between them. The spin density's absolute value adds up to 1.13 μB per formula unit, and the moments within atomic spheres, without their signs, to 0.25. The state that counts as parallel spins has a net moment of 1.26 μB per formula unit. DFT often gives a metal weak moments that the real one lacks, so this one's may not be real.", "This is the lowest state found from 11 collinear starts. The list's distances and energies, per La, are from rougher runs with fewer k-points, on the structure relaxed from parallel spins. With the full k-points, and relaxed only where that promised a gain, this state lies 3.0 meV per La below parallel spins. Relaxing this order promised next to no gain, so its structure is the one to which the parallel start relaxed. Most of the moment lies outside the spheres of the atoms that count as magnetic, so these energies aren't couplings between those atoms' spins. The list leaves out the starts that lost their opposed spins, or that were compared only on other k-points. On the structure relaxed from parallel spins, this order lies 3.0 meV per La below them with the full k-points, and 3.1 below them with a finer mesh."]}}